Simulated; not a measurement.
{"formula": "CaTiSiO5", "space_group": "C2/c", "property": "point defect", "of": {"defect": "Fe on Ti's site"}, "method": {"name": "r²SCAN supercell at one k-point, searched from several starting structures in PBEsol, relaxed in VASP, given its energies by single points in our DFT code, corrected for its size, and set against HSE06's band edges", "program": "VASP 6.6.1 for the supercells' structures, with our DFT code for their energies, our DFT code for the band edges and the permittivity, and pydefect 0.10.1 for the correction", "known_error": "Twenty-nine levels of Ti to Cu, nearly all in tetrahedral semiconductors, were 0.2 eV from measured ones on average, but both in gaps of over 3.5 eV were 0.8 too high; formation energies were 0.5 eV off for Schottky and Frenkel pairs, nearly all in halides, and a like calculation of neutral oxygen vacancies was 0.8 eV off. All those tests but the oxygen vacancies' had VASP's energies for the supercells, and not our DFT code's. The cells weren't relaxed again in our DFT code, which would usually change the energies only slightly. A capture's relaxation and emission peak are more sensitive to that."}, "notes": ["Charges from +2 to −4 were calculated, in a supercell of 80 atoms whose images lie 9.9 Å apart. There, at one mean-value k-point, away from Γ, VASP relaxed 34 defect structures with PBEsol, and then, with r²SCAN, the best at each charge that the defect held. A relaxation stops, often at its first step in the second functional, once it is predicted to gain under 4 meV more in the first or 8 meV in the second, and that gain is counted. One that runs out of steps may have up to 50 meV left. The size correction (after Kumagai and Oba) uses a static permittivity of 13 to 191 by axis.", "The remaining notes are on the crystal's structure and ground state.", "A measured crystal that otherwise matches it is reported with a distortion to a lower symmetry, which the calculated one lacks.", "In a wide-gap oxide of Ti, V, Nb, Ta, Mo or W, the gap in r²SCAN is typically 0 to 15% below the measured edge of absorption, by our tests."], "caution": "Some of these results are doubtful; see the notes after them.", "values": {"host_band_gap_eV": 4.69, "stable_charges": [1, 0, -1, -2], "further_charges_may_be_stable": true, "transition_levels": [{"charges": "+1/0", "above_valence_band_eV": 1.56, "below_conduction_band_eV": 3.13}, {"charges": "0/-1", "above_valence_band_eV": 2.38, "below_conduction_band_eV": 2.3}, {"charges": "-1/-2", "above_valence_band_eV": 4.2, "below_conduction_band_eV": 0.49}], "formation_energy_with_fermi_level_at_valence_band_top_eV": {"+1": -0.91, "0": 0.64, "-1": 3.03, "-2": 7.23}, "formation_energy_with_fermi_level_in_mid_gap_eV": 0.64, "growth_for_these_energies": {"favours_the_defect": "most", "chemical_potentials_from_elements_at_0_K_eV": {"Fe": -2.57, "Ti": -7.97}, "in_equilibrium_with": ["O₂ gas at 1000 K and 1 bar", "solid Fe₂O₃ from the Materials Project", "solid Ca₃Fe₂Si₃O₁₂ from the Materials Project"]}, "unpaired_electrons": {"+1": 3, "0": 4, "-1": 5, "-2": 4}, "capture_of_a_carrier": {"charge_before": -1, "captures": "hole", "zero_phonon_line_eV": 2.39, "relaxation_energy_eV": 1.04, "mean_phonon_energy_meV": 81, "huang_rhys_factor": 12.8, "classical_barrier_to_nonradiative_capture_eV": 0.43, "emission_peak_if_radiative_eV": 1.34, "emission_width_at_300_K_eV": 0.71}}, "structure": {"cell": {"a": 6.574, "b": 8.697, "c": 7.038, "beta": 113.81}, "sites": [["Ca", "4e", 0, 0.3296, 0.25], ["Ti", "4a", 0, 0, 0], ["Si", "4e", 0, 0.681, 0.25], ["O", "4e", 0, 0.0702, 0.25], ["O", "8f", 0.1013, 0.2125, 0.6169], ["O", "8f", 0.1853, 0.4352, 0.9102]], "relaxed_in": "r²SCAN", "starting_structure": "a calculated one from the Materials Project"}, "ground_state": {"method": "r²SCAN", "program": "our DFT code", "energy_above_hull_meV_per_atom": 0, "magnetic_order": "none"}, "notes_on_the_results": {"notes": ["Those differ slightly, which adds to the error of any difference between the runs, and can by itself fail a check.", "Aligned by the mean electrostatic potential, HSE06's valence-band top lies 0.75 eV below r²SCAN's, and its conduction-band bottom 0.48 eV above r²SCAN's, whose gap is 3.46 eV with the supercell's settings. Unless it is said below, a deep level stays put while those edges move, so its depth changes by that edge's shift.", "The formation energies and levels are from single points in our DFT code with r²SCAN, at the same k-point, on the structures that VASP relaxed: the perfect cell's and the defect's at charges of +2, +1, 0, −1 and −2. The elements' energies are our DFT code's too, as the chemical potentials are. The structures, the spins, the orbitals that decide which states count and the relaxation that follows a capture are VASP's. So are r²SCAN's own gap and band edges above, and the energy by which the perfect crystal traps a carrier, which therefore compares only roughly with the energies here.", "At a charge of −2, with four unpaired electrons and 86% of the atoms' spin on one Fe, it has 6 O at 1.92 to 2.12 Å, where Ti had 6 O at 1.86 to 2.02 Å. At a charge of −1, with five unpaired electrons and 85% of the atoms' spin on one Fe, it has 6 O at 1.89 to 2.08 Å, where Ti had 6 O at 1.86 to 2.02 Å. At a charge of 0, with four unpaired electrons and 86% of the atoms' spin on one Fe, it has 6 O at 1.76 to 2.08 Å, where Ti had 6 O at 1.86 to 2.02 Å. At a charge of +1, with three unpaired electrons and 81% of the atoms' spin on one Fe, it has 6 O at 1.76 to 1.95 Å, where Ti had 6 O at 1.86 to 2.02 Å. At a charge of +2, with two unpaired electrons and 66% of the atoms' spin on one Fe, it has 6 O at 1.74 to 1.94 Å, where Ti had 6 O at 1.86 to 2.02 Å.", "At a charge of −1 the defect can capture a hole from the valence-band top, which frees 2.39 eV. The atoms then move, by 1.3 amu^½ Å in mass-weighted distance, and give 1.04 eV to phonons, so the emission peaks at 1.34 eV. Of that relaxation, 0.38 eV is the correction for the cell's size, mostly for the ions' polarisation beyond it. The motion and its forces are only those within the cell. By the forces that set off that motion, the phonons' mean energy is 81 meV, and so the Huang–Rhys factor is 13. That makes the band 0.68 eV wide at half its height in the cold, and 0.71 eV at 300 K. The two states' parabolas cross 0.43 eV up, which is the classical barrier to capture without light. Any error in HSE06's gap passes into these energies. Stiff modes rule the phonons' mean energy, so the Huang–Rhys factor is a lower bound. This isn't the light of a transition within Fe's own d or f shells, which wasn't calculated. The hole is taken from its band's edge, though by this method it first traps itself in this crystal, by 0.99 eV, which would lower the zero-phonon line by as much. In our tests in GaN, this method's emission peaks were 0.15 to 0.9 eV too low.", "Where Fe has a partly filled d or f shell, its levels are less sure, since r²SCAN misplaces such a shell. The spin isn't settled, since with four unpaired electrons the charge of +2 lies only about 0.02 eV higher than with two.", "At a charge of +2, but for the move of the valence-band top to HSE06's, holes are bound hardly more deeply than in the perfect crystal, if at all, and may lie on the host. So that charge isn't counted. Whether a charge more positive than +1 is stable isn't known, since that turns on an energy that this method can't give.", "These numbers aren't settled, and are only for information. With the Fermi level at the valence-band top, the formation energy came out at −1.65 eV at a charge of +2. Counted from the valence-band top, the runs put the level (+2/+1) at 0.73 eV.", "O₂ is taken as no richer than at 1000 K and 1 bar, and all else is at 0 K. With the Fermi level less than 0.91 eV above the valence-band top, or less than 1.66 eV below the conduction-band bottom, its energy is below zero, so it would form until it had pushed the Fermi level back.", "By this method, the last electron at a charge of −2 is bound hardly more deeply, if at all, than one that traps itself in the perfect crystal, which gains 0.60 eV with its self-interaction avoided. So it may belong or pass to the host, and that charge may not be stable. Only the nearest neighbours are listed, so longer bonds may be left out. In such a compound of Ti, HSE06's gap may be too wide as well as too narrow, and the levels' depths err with it. The edges' error also passes into the formation energies of charged states, and of those with a shallow or localised carrier."]}, "run_times": {"this_property": ["Our DFT code, r²SCAN single point (16 atoms, 48 k-points): 8 s on 4 vCPUs (AMD EPYC).", "Our DFT code, HSE06 single point with band energies (16 atoms, 30 k-points, bands at 5 k-points): 61 s on 16 vCPUs (AMD EPYC).", "Our DFT code, r²SCAN single point with band energies (16 atoms, 120 k-points, bands at 4 k-points): 12 s on 4 vCPUs (AMD EPYC).", "Our DFT code, r²SCAN DFPT Γ-point phonons, permittivity and Born charges with their ground state (16 atoms, 48 k-points, further k-points of its own for the field's response): 27 s on 16 vCPUs (AMD EPYC).", "Our DFT code, r²SCAN DFPT Γ-point phonons with their ground state (16 atoms, 245 k-points): 56 s on 16 vCPUs (AMD EPYC).", "pydefect, finite-size charge corrections, 37 runs: 2 to 5 s each on 4 vCPUs, summing to 2.1 min.", "Our DFT code, r²SCAN single point, 2 runs (80 atoms, 1 k-point, spin-polarised, charged cell): 3.7 to 7.9 min each on 16 vCPUs (Intel Xeon).", "Our DFT code, r²SCAN single point, 4 runs (80 atoms, 1 k-point): from 33 s to 1.9 min (spin-polarised, charged cell) on 4 vCPUs (Intel Xeon), summing to 5.5 min.", "Its runs, timed or not, include those on the perfect crystal, and any on an element, but not those behind its hull of competing phases."]}}